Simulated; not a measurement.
{"material": "amorphous SiO₂/largely crystalline HfO₂ with an oxide layer of 75% Na and 25% Ta", "family": "dipole layers between amorphous silica and largely crystalline hafnia", "design": {"dopant": "Na", "codopant": "Ta", "share": 25}, "added_cations_1e14_per_cm2": {"Na": 5.44, "Ta": 1.81}, "method": "Learned potentials made this structure. NEP89 quenched the two films, and PET-MAD relaxed them, and then, with every mass set to 25 u, melted the middle of the stack at 5000 K, held it at 3200 K for 4.5 ps, cooled it to 1400 K in 9 ps and then to 100 K, and relaxed it. r²SCAN at 500 eV (PAW, Γ point, dipole correction) then relaxed it for up to 12 steps, towards 0.12 eV/Å. Atoms tagged 0 stayed where the potentials put them, and those tagged 2 moved as one body. The undoped stacks' and crystalline oxides' values were calculated beforehand in the DFT code, with the same PAW files. A threshold shift is the vacuum step of a blank, which is the same stack with a layer of HfO₂, less this stack's.", "check_against_measurements": "This method missed its check: for six elements, differences between mean shifts were 0.32 V off, where 0.25 was allowed and predicting no change gives 0.44. That supports a large change's direction, and not its size. The other quantities are unchecked. No measured shift was compared for Na.", "limits": "There is no silicon channel, gate metal or fixed charge, and the layer was put at the interface by hand. The potentials have no explicit long-range electrostatics. PET-MAD's energies favour large dipoles more than r²SCAN's do, so it probably exaggerates differences between layers. The slab's free faces can set its gap. The melt's height is fixed by an assumed volume for each oxide, which the added thickness mostly repeats.", "note": "This is one small glass. Its step scatters from glass to glass by 0.6 to 1.2 V, depending on the layer, so only the mean of many is a prediction. A state's shares are as the DFT code divides it among the atoms, and another division would give other shares.", "zero_of_the_shifts": "The blank only adds HfO₂ to HfO₂, which should shift nothing, yet its vacuum step lies 0.26 ± 0.05 V from that of the stack with no layer, for an unknown cause. So the zero of these shifts is unsure by about that much, and those from the blank were mostly more negative than the measured ones.", "threshold_shift_of_all_cells_V": {"mean": -1.334, "standard_error": 0.088, "cells": 127, "mean_from_the_stack_with_no_layer": -1.066}, "r2SCAN": {"vacuum_step_hafnia_less_silica_eV": -1.497, "slab_gap_eV": 3.306, "highest_filled_state_shares": {"O": 0.94, "Si": 0.06, "Hf": 0.0, "Na": 0.01, "Ta": 0.0}, "lowest_empty_state_shares": {"O": 0.36, "Si": 0.0, "Hf": 0.18, "Na": 0.0, "Ta": 0.45}, "threshold_shift_V": 0.083, "largest_force_left_eV_per_angstrom": 0.1, "dopants": {"Na": {"effective_coordination_number": 3.79, "oxygen_bond_angstrom": 2.409, "share_of_its_oxygens_on_Si": 0.6, "share_of_its_oxygens_on_Hf": 0.65}, "Ta": {"effective_coordination_number": 5.14, "oxygen_bond_angstrom": 1.943, "share_of_its_oxygens_on_Si": 0.27, "share_of_its_oxygens_on_Hf": 0.82}}, "Si_O_Si_bridges": 40, "oxygens_on_one_Si": 16, "O_O_bonds": 0}, "structure_from_the_learned_potentials": {"cell_angstrom": [10.5, 10.5, 28.0], "elements": "O O O O O Si Si O Si Si Si O Si Si O O O Si O Si Si O O Si Si Si O O O O O Si O O O O O O O O Si O O O Si O O O O O O O O Si O O O Si Si O Si Si Si O Si O Si O O O O O Hf O O O Hf O Hf O O O O O O O Hf O O O Hf Hf O O O O Hf O O O O O O Hf Hf O Hf O Hf O O Hf O O Hf Hf O O Hf O Hf O Hf O Hf O Hf O O Hf O Hf O O Hf O O O O O O O Hf Hf O O Na Na O O O O Na Ta Na O Ta O Na Na", "tags": "1010110000001111001011010011000100110011101000010101110010110100101101102112222212121122122122212121111111122221112221122112111222121212212112111111111111111111", "positions_angstrom": [[9.919, 4.55, 13.374], [6.463, 9.793, 5.054], [0.871, 6.025, 15.149], [7.145, 3.904, 5.435], [4.132, 5.939, 11.668], [9.287, 0.837, 8.841], [5.062, 9.721, 5.892], [4.737, 3.018, 5.978], [2.286, 0.317, 5.972], [1.471, 7.931, 7.241], [6.609, 5.971, 8.327], [3.157, 4.156, 7.708], [2.553, 6.339, 11.378], [0.234, 5.911, 13.643], [1.54, 8.284, 8.851], [1.583, 2.422, 19.486], [5.326, 6.929, 7.953], [5.747, 4.28, 6.17], [2.29, 7.98, 11.185], [3.699, 2.698, 7.168], [2.673, 8.922, 9.871], [2.804, 0.086, 9.798], [3.79, 0.089, 5.336], [2.657, 3.609, 19.375], [8.681, 3.822, 6.003], [6.807, 9.943, 8.321], [9.752, 10.195, 9.828], [4.227, 8.46, 9.732], [4.597, 8.189, 5.782], [6.177, 4.528, 7.721], [0.676, 4.201, 8.347], [3.585, 1.586, 9.72], [8.748, 3.639, 7.623], [8.982, 10.395, 5.115], [1.512, 6.052, 12.592], [6.384, 5.778, 9.927], [1.889, 9.407, 6.683], [8.011, 6.479, 7.606], [9.627, 2.291, 9.586], [7.609, 0.826, 8.672], [2.137, 4.183, 9.012], [4.516, 2.015, 8.387], [6.446, 1.233, 12.893], [9.978, 0.842, 7.331], [9.97, 1.032, 5.715], [5.452, 10.163, 7.431], [8.366, 7.775, 5.292], [2.447, 2.767, 9.815], [2.732, 6.909, 6.988], [7.672, 3.205, 14.492], [0.962, 0.732, 5.108], [1.537, 0.462, 14.848], [4.627, 1.721, 10.954], [10.437, 0.301, 15.037], [9.45, 2.54, 5.356], [2.49, 1.681, 6.845], [6.037, 7.603, 11.697], [7.912, 9.303, 5.633], [5.469, 8.776, 10.729], [6.662, 9.138, 9.705], [9.066, 6.73, 6.347], [5.778, 6.011, 11.443], [4.341, 6.862, 6.643], [4.889, 5.607, 5.738], [4.982, 0.906, 12.337], [9.337, 5.275, 5.665], [9.674, 3.845, 8.953], [5.016, 9.838, 11.838], [0.046, 7.358, 6.677], [2.245, 5.459, 10.028], [9.101, 4.87, 9.982], [7.828, 9.237, 7.267], [9.636, 9.412, 21.406], [10.013, 1.083, 16.473], [10.143, 3.851, 17.451], [0.249, 0.662, 21.126], [6.968, 7.662, 22.497], [5.816, 2.412, 22.936], [4.377, 2.41, 21.417], [3.008, 9.404, 22.879], [3.959, 9.408, 19.08], [0.564, 5.912, 22.942], [1.916, 6.95, 17.394], [5.817, 5.915, 22.936], [9.314, 9.49, 19.298], [9.477, 2.167, 19.152], [6.968, 4.163, 22.502], [3.007, 5.907, 22.89], [3.804, 1.024, 13.404], [0.25, 4.16, 21.13], [9.634, 2.412, 21.409], [0.078, 5.871, 17.019], [2.971, 0.66, 20.931], [5.497, 4.16, 21.12], [3.008, 2.402, 22.895], [2.154, 4.603, 18.251], [9.635, 5.912, 21.405], [7.157, 7.967, 16.953], [0.565, 2.409, 22.946], [1.218, 0.193, 18.306], [4.149, 9.57, 15.69], [5.283, 2.005, 15.434], [7.174, 5.946, 18.624], [6.519, 5.925, 16.654], [2.996, 0.73, 18.838], [7.429, 9.572, 14.76], [8.569, 8.021, 15.296], [5.498, 7.658, 21.111], [4.379, 5.908, 21.416], [2.974, 7.648, 20.931], [8.255, 2.416, 22.874], [8.266, 7.77, 18.724], [6.747, 6.523, 14.722], [9.612, 5.872, 19.179], [1.716, 7.657, 22.516], [1.715, 4.157, 22.522], [8.224, 4.162, 20.917], [2.262, 2.086, 16.917], [5.258, 9.258, 17.481], [8.224, 0.666, 20.917], [6.965, 0.663, 22.5], [10.193, 9.212, 15.181], [3.5, 0.916, 15.375], [8.256, 9.413, 22.867], [5.692, 2.593, 17.322], [4.043, 2.716, 19.18], [7.966, 0.659, 18.786], [2.972, 4.15, 20.938], [0.566, 9.41, 22.943], [4.381, 9.408, 21.408], [9.698, 7.684, 17.265], [1.717, 0.658, 22.518], [7.218, 1.077, 16.884], [0.252, 7.663, 21.122], [8.321, 4.126, 18.717], [5.817, 9.412, 22.93], [8.256, 5.916, 22.869], [6.901, 2.424, 19.056], [8.226, 7.66, 20.914], [4.765, 7.281, 17.01], [6.766, 9.515, 18.854], [5.495, 0.662, 21.115], [8.027, 4.998, 13.94], [7.372, 1.223, 14.697], [6.657, 5.042, 12.355], [7.169, 3.971, 17.06], [9.754, 7.959, 10.04], [5.568, 8.479, 13.957], [9.451, 6.988, 13.617], [4.534, 0.776, 17.508], [9.371, 0.968, 14.013], [8.709, 5.782, 15.968], [1.833, 8.398, 15.489], [0.523, 2.05, 17.71], [1.085, 8.477, 18.906], [4.707, 4.66, 16.874], [3.542, 5.982, 17.711], [4.198, 5.888, 19.371], [7.324, 3.524, 10.632], [9.978, 1.103, 11.74]]}, "structure_after_r2SCAN": {"cell_angstrom": [10.5, 10.5, 28.0], "elements": "O O O O O Si Si O Si Si Si O Si Si O O O Si O Si Si O O Si Si Si O O O O O Si O O O O O O O O Si O O O Si O O O O O O O O Si O O O Si Si O Si Si Si O Si O Si O O O O O Hf O O O Hf O Hf O O O O O O O Hf O O O Hf Hf O O O O Hf O O O O O O Hf Hf O Hf O Hf O O Hf O O Hf Hf O O Hf O Hf O Hf O Hf O Hf O O Hf O Hf O O Hf O O O O O O O Hf Hf O O Na Na O O O O Na Ta Na O Ta O Na Na", "tags": "1010110000001111001011010011000100110011101000010101110010110100101101102112222212121122122122212121111111122221112221122112111222121212212112111111111111111111", "positions_angstrom": [[10.028, 4.528, 13.263], [6.463, 9.793, 5.054], [0.977, 6.071, 14.984], [7.145, 3.904, 5.435], [4.18, 5.898, 11.605], [9.291, 0.83, 8.838], [5.062, 9.721, 5.892], [4.737, 3.018, 5.978], [2.286, 0.317, 5.972], [1.471, 7.931, 7.241], [6.609, 5.971, 8.327], [3.157, 4.156, 7.708], [2.629, 6.344, 11.289], [0.322, 5.904, 13.498], [1.559, 8.296, 8.85], [1.716, 2.494, 19.238], [5.326, 6.929, 7.953], [5.747, 4.28, 6.17], [2.375, 7.995, 11.175], [3.699, 2.698, 7.168], [2.697, 8.941, 9.854], [2.807, 0.108, 9.811], [3.79, 0.089, 5.336], [2.785, 3.687, 19.118], [8.681, 3.822, 6.003], [6.807, 9.943, 8.321], [9.784, 10.196, 9.817], [4.254, 8.501, 9.677], [4.597, 8.189, 5.782], [6.177, 4.528, 7.721], [0.676, 4.201, 8.347], [3.587, 1.603, 9.704], [8.748, 3.639, 7.623], [8.982, 10.395, 5.115], [1.592, 6.003, 12.466], [6.426, 5.778, 9.912], [1.889, 9.407, 6.683], [8.011, 6.479, 7.606], [9.642, 2.284, 9.566], [7.611, 0.822, 8.681], [2.141, 4.19, 8.995], [4.516, 2.015, 8.387], [6.548, 1.287, 12.714], [9.978, 0.842, 7.331], [9.97, 1.032, 5.715], [5.452, 10.163, 7.431], [8.366, 7.775, 5.292], [2.455, 2.788, 9.826], [2.732, 6.909, 6.988], [7.815, 3.203, 14.352], [0.962, 0.732, 5.108], [1.643, 0.51, 14.656], [4.708, 1.75, 10.855], [10.552, 0.338, 14.836], [9.45, 2.54, 5.356], [2.49, 1.681, 6.845], [6.041, 7.587, 11.668], [7.912, 9.303, 5.633], [5.494, 8.762, 10.69], [6.703, 9.098, 9.681], [9.066, 6.73, 6.347], [5.818, 5.988, 11.415], [4.341, 6.862, 6.643], [4.889, 5.607, 5.738], [5.073, 0.938, 12.218], [9.337, 5.275, 5.665], [9.675, 3.84, 8.952], [5.081, 9.854, 11.782], [0.046, 7.358, 6.677], [2.303, 5.516, 9.923], [9.096, 4.85, 9.99], [7.828, 9.237, 7.267], [9.778, 9.483, 21.146], [10.104, 1.122, 16.27], [10.247, 3.905, 17.203], [0.391, 0.733, 20.867], [7.11, 7.732, 22.238], [5.958, 2.483, 22.677], [4.519, 2.481, 21.157], [3.15, 9.474, 22.619], [4.113, 9.496, 18.851], [0.706, 5.983, 22.683], [2.026, 7.049, 17.178], [5.959, 5.986, 22.677], [9.461, 9.566, 19.039], [9.623, 2.231, 18.912], [7.11, 4.233, 22.243], [3.149, 5.978, 22.631], [3.867, 1.108, 13.238], [0.392, 4.231, 20.87], [9.775, 2.483, 21.149], [0.19, 5.942, 16.854], [3.113, 0.731, 20.672], [5.639, 4.231, 20.861], [3.15, 2.473, 22.636], [2.257, 4.684, 18.008], [9.777, 5.983, 21.146], [7.262, 8.052, 16.729], [0.706, 2.48, 22.686], [1.365, 0.269, 18.038], [4.273, 9.631, 15.458], [5.38, 2.092, 15.215], [7.325, 6.018, 18.404], [6.606, 6.011, 16.453], [3.12, 0.801, 18.602], [7.552, 9.594, 14.536], [8.701, 8.056, 15.079], [5.64, 7.729, 20.851], [4.521, 5.979, 21.156], [3.116, 7.719, 20.671], [8.397, 2.487, 22.615], [8.372, 7.863, 18.484], [6.856, 6.555, 14.537], [9.767, 5.926, 18.927], [1.858, 7.728, 22.256], [1.857, 4.228, 22.262], [8.366, 4.233, 20.658], [2.376, 2.198, 16.665], [5.398, 9.353, 17.243], [8.366, 0.737, 20.658], [7.107, 0.734, 22.24], [10.316, 9.248, 14.956], [3.604, 0.983, 15.184], [8.397, 9.484, 22.607], [5.792, 2.679, 17.076], [4.172, 2.799, 18.909], [8.113, 0.723, 18.53], [3.114, 4.221, 20.678], [0.707, 9.481, 22.684], [4.523, 9.479, 21.149], [9.806, 7.763, 17.038], [1.859, 0.729, 22.258], [7.298, 1.094, 16.646], [0.394, 7.734, 20.862], [8.431, 4.185, 18.461], [5.959, 9.483, 22.67], [8.398, 5.987, 22.61], [7.04, 2.481, 18.801], [8.368, 7.731, 20.655], [4.879, 7.377, 16.813], [6.906, 9.596, 18.638], [5.637, 0.733, 20.855], [8.143, 4.986, 13.8], [7.506, 1.229, 14.494], [6.694, 4.996, 12.297], [7.256, 4.052, 16.833], [9.667, 7.964, 10.058], [5.656, 8.497, 13.839], [9.558, 6.991, 13.415], [4.639, 0.847, 17.259], [9.495, 0.998, 13.803], [8.824, 5.84, 15.784], [1.968, 8.445, 15.226], [0.646, 2.13, 17.461], [1.161, 8.586, 18.607], [4.799, 4.742, 16.62], [3.641, 6.062, 17.463], [4.325, 5.937, 19.113], [7.3, 3.413, 10.59], [10.221, 1.19, 11.614]]}, "run_times": ["melt and quench of 2 cells with the learned potential PET-MAD, 64 runs (160 atoms): 1,994 to 6,026 s each on 4 vCPUs (AMD EPYC, Intel Xeon).", "r²SCAN relaxation, 127 runs (160 atoms): 106 to 1,113 s each on 16 vCPUs (AMD EPYC, Intel Xeon).", "HSE06 single point, 4 runs (160 atoms): 590 to 739 s each on 16 vCPUs (AMD EPYC, Intel Xeon)."]}